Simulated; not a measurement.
{"formula": "LiBS2O8", "space_group": "Pc", "property": "effective masses", "method": {"name": "r²SCAN without spin–orbit coupling or phonons, as the bare bands' conductivity masses, averaged over each edge's carriers at 300 K", "program": "The DFT code and BoltzTraP2 26.3.1", "known_error": "We have no test on bands as narrow as its holes', whose masses depend strongly on the functional, and whose real carriers often hop as small polarons, while in our tests the electrons' masses of 12 semiconductors were 8% off HSE06's."}, "notes": ["A carrier's mass is the harmonic mean over directions.", "The distance to the next band is the least at one k-point, among the states within 0.1 eV of the edge.", "A density-of-states mass gives the effective density of states at 300 K, and can lie under the conductivity mass where a band isn't parabolic.", "Values are capped at 50 mₑ. A heavier mass is only rough, and the interpolation's noise can make it far too light.", "Coordinates of k are in the reciprocal axes of the conventional cell.", "The remaining notes are on the crystal's structure and ground state.", "The gap in r²SCAN is typically 20 to 30% too narrow, by our tests."], "structure": {"cell": {"a": 7.663, "b": 9.401, "c": 8.484, "beta": 92.72}, "sites": [["Li", "2a", 0, 0.1244, 0], ["Li", "2a", 0.4849, 0.3319, 0.8343], ["B", "2a", 0.4963, 0.1469, 0.3625], ["B", "2a", 0.9812, 0.3981, 0.4844], ["S", "2a", 0.3356, 0.3768, 0.4791], ["S", "2a", 0.4091, 0.0576, 0.0633], ["S", "2a", 0.8484, 0.1612, 0.345], ["S", "2a", 0.8825, 0.3887, 0.787], ["O", "2a", 0.1537, 0.4283, 0.4249], ["O", "2a", 0.2267, 0.0334, 0.0269], ["O", "2a", 0.337, 0.3234, 0.6378], ["O", "2a", 0.3569, 0.2535, 0.3618], ["O", "2a", 0.447, 0.0417, 0.241], ["O", "2a", 0.4553, 0.4888, 0.4472], ["O", "2a", 0.4813, 0.1877, 0.0062], ["O", "2a", 0.5162, 0.0706, 0.5121], ["O", "2a", 0.6611, 0.2197, 0.3347], ["O", "2a", 0.7122, 0.3375, 0.738], ["O", "2a", 0.8501, 0.0149, 0.3923], ["O", "2a", 0.8539, 0.4764, 0.3837], ["O", "2a", 0.9271, 0.1965, 0.2002], ["O", "2a", 0.9371, 0.2459, 0.4815], ["O", "2a", 0.9779, 0.4489, 0.647], ["O", "2a", 0.9967, 0.2917, 0.8718]], "relaxed_in": "r²SCAN", "starting_structure": "a calculated one from the Materials Project"}, "values": {"electron_mass_mₑ": 0.68, "electron_masses_by_direction_mₑ": {"at 12° from [10−1]": 0.67, "across that direction": 0.68}, "electron_density_of_states_mass_mₑ": 0.67, "effective_density_of_conduction_states_at_300_K_per_cm3": 1.4e+19, "conduction_bottom_at": "Γ", "distance_to_the_next_conduction_band_eV": 1.13, "hole_mass_mₑ": "over 50", "hole_masses_by_direction_mₑ": {"along [10−1]": 48, "at 5° from [101]": "over 50", "along b": "over 50"}, "hole_density_of_states_mass_mₑ": 26, "effective_density_of_valence_states_at_300_K_per_cm3": 3.2e+21, "valence_top_at": "near k = (0.3, 0.5, −0.3)", "distance_to_the_next_valence_band_eV": 0.0}, "ground_state": {"method": "r²SCAN", "program": "dft", "energy_above_hull_meV_per_atom": 0, "magnetic_order": "none"}, "notes_on_the_results": {"notes": ["Holes, whose edge lies at a point near k = (0.3, 0.5, −0.3): 47.8 mₑ along [10−1], 140 at 5° from [101] and 260 along b, with a harmonic mean of 94. Their density-of-states mass, with all bands and valleys, is 25.6 mₑ. At the edge's own wavevector, the next band lies 0.04 eV lower. Among the states within 0.1 eV of the edge, that vertical distance falls to zero."]}, "run_times": {"this_property": ["r²SCAN single point with band energies, 6 runs (48 atoms, 16 k-points): from 12 s (bands at 1 k-point) to 3.4 min (bands at 320 k-points) on 16 vCPUs (AMD EPYC), summing to 8.8 min.", "BoltzTraP2, band interpolation and Boltzmann transport (48 atoms, 14 bands, 269 irreducible k-points): 6 s on 4 vCPUs (AMD EPYC).", "Together these used 2.4 vCPU-hours."]}}